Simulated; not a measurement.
{"formula": "Sc2PtZn16", "space_group": "R3m", "property": "relaxed structure and formation energy", "method": {"name": "r²SCAN", "program": "dft", "known_error": "On alloys and other crystals with few anions or none in our tests, it missed measured formation enthalpies by 0.05 eV per atom and volumes by 1.5% on average. Its competing phases and elements may have used any of our builds. Put on one zero, their energies agreed within 0.13 meV per atom in nine of ten, but about one magnetic run in fifty ended in another state."}, "notes": ["A learned potential took the relaxation's first steps, and DFT finished it. No distortion of lower symmetry was looked for, except any that an order of spins or orbitals brings, so the crystal may be unstable against one.", "The values with spin–orbit coupling rest on a further run, with no atom moved. All the others leave it out.", "The hull is built from a list of measured and predicted phases of these elements, in the same method. Most of those were relaxed by a learned potential and then loosely by DFT, which in a few left the potential's cell as it was.", "In our tests the cohesive energies of 22 transition metals missed by 0.4 eV per atom on average, and a compound carries its elements' errors in proportion.", "The states at the Fermi level are averaged over about 0.1 eV.", "A label such as Sc1 counts that element's sites, in the structure's order.", "The formation energy is relative to hcp Sc (ferromagnetic in r²SCAN, unlike the real metal; the moments lower that metal by about 40 meV per Sc atom), fcc Pt and hcp Zn.", "Our list of phases has no other structure of this formula, so none was compared."], "structure": {"cell": {"a": 8.734, "c": 12.868}, "sites": [["Sc", "3a", 0, 0, 0], ["Sc", "3a", 0, 0, 0.3356], ["Pt", "3a", 0, 0, 0.5642], ["Zn", "3a", 0, 0, 0.7681], ["Zn", "9b", 0.1635, 0.8365, 0.1487], ["Zn", "9b", 0.1667, 0.8333, 0.4981], ["Zn", "9b", 0.1738, 0.8262, 0.8473], ["Zn", "18c", 0.0363, 0.3689, 0.3305]], "relaxed_in": "r²SCAN", "before_relaxation": {"source": "a calculated one from the Alexandria database", "space_group": "R3m", "cell": {"a": 8.849, "c": 13.054}, "sites": [["Sc", "3a", 0, 0, 0], ["Sc", "3a", 0, 0, 0.3374], ["Pt", "3a", 0, 0, 0.5632], ["Zn", "3a", 0, 0, 0.7678], ["Zn", "9b", 0.1642, 0.8358, 0.1475], ["Zn", "9b", 0.1673, 0.8327, 0.4986], ["Zn", "9b", 0.1757, 0.8243, 0.8485], ["Zn", "18c", 0.0357, 0.3682, 0.3308]]}}, "values": {"formation_energy_eV_per_atom": -0.277, "energy_above_hull_meV_per_atom": 14, "cohesive_energy_eV_per_atom": 2.24, "band_gap_eV": 0.0, "states_at_fermi_level_per_eV_per_atom": 0.33, "unenhanced_sommerfeld_coefficient_mJ_per_K2_per_mol_of_atoms": 0.79, "density_g_per_cm3": 7.8, "volume_Å3_per_atom": 14.91, "magnetic_order": "none", "formation_energy_with_spin_orbit_eV_per_atom": -0.275, "band_gap_with_spin_orbit_eV": 0.0, "states_at_fermi_level_with_spin_orbit_per_eV_per_atom": 0.33, "dimensions_of_bonding": 3, "is_polar": true, "nearest_neighbours_Å": {"Zn–Zn": 2.48, "Pt–Zn": 2.62, "Sc–Pt": 2.94, "Sc–Zn": 2.98}, "neighbours": {"Sc1": "19 Zn at 2.98 to 3.35 Å", "Sc2": "1 Pt at 2.94 Å and 18 Zn at 3.08 to 3.45 Å", "Pt": "13 Zn at 2.62 to 2.90 Å and 1 Sc at 2.94 Å", "Zn1": "1 Pt at 2.62 Å, 12 Zn (3 at 2.65, 3 at 2.82 and 6 at 2.92 Å) and 1 Sc at 2.98 Å", "Zn2": "8 Zn at 2.48 to 2.69 Å, 1 Pt at 2.78 Å and 3 Sc (1 at 3.13, 1 at 3.19 and 1 at 3.45 Å)", "Zn3": "9 Zn at 2.52 to 2.65 Å, 1 Pt at 2.66 Å and 2 Sc at 3.28 and 3.32 Å [icosahedron]", "Zn4": "9 Zn at 2.48 to 2.82 Å and 3 Sc (1 at 3.13, 1 at 3.28 and 1 at 3.35 Å) [distorted icosahedron]", "Zn5": "9 Zn at 2.52 to 2.92 Å, 1 Pt at 2.90 Å and 2 Sc at 3.08 and 3.09 Å"}, "lowest_mixture_of_other_formulas": [{"formula": "Sc2Zn17", "space_group": "R-3m", "share_of_atoms": 0.75, "formation_energy_eV_per_atom": -0.212, "structure_is_by_analogy": true}, {"formula": "Pt2Zn11", "space_group": "I-43m", "share_of_atoms": 0.171, "formation_energy_eV_per_atom": -0.306, "structure_is_by_analogy": true}, {"formula": "ScPtZn", "space_group": "Cmcm", "share_of_atoms": 0.079, "formation_energy_eV_per_atom": -1.015, "structure_is_from": "the Materials Project"}], "energy_above_that_mixture_meV_per_atom": 14}, "notes_on_the_results": {"notes": ["No lower state came from starting with parallel or opposed spins."]}, "run_times": {"relaxation_and_ground_state": ["The learned potential PET-MAD, first guess at the structure, which DFT may not use (19 atoms): 11 s on 4 vCPUs (AMD EPYC).", "r²SCAN single point, 7 runs (19 atoms): from 16 s (112 k-points, light settings) to 48 s (112 k-points, spin-polarised, light settings) on 4 vCPUs (Intel Xeon), summing to 3.5 min.", "r²SCAN single point, 5 runs: from 26 s (38 atoms, 4×4×4 k-mesh, spin-polarised, light settings) to 68 s (38 atoms, 64 k-points, spin-polarised, light settings) on 16 vCPUs, summing to 3.2 min.", "r²SCAN relaxation (19 atoms, 175 k-points, 5 steps): 39 s on 16 vCPUs (Intel Xeon).", "r²SCAN single point with band energies (19 atoms, 175 k-points, bands at 98 k-points): 20 s on 16 vCPUs (Intel Xeon).", "r²SCAN single point with density of states (19 atoms, 80 k-points, 640-point k-mesh for the density of states): 29 s on 16 vCPUs (Intel Xeon).", "r²SCAN+SOC single point with density of states (19 atoms, 80 k-points, 640-point k-mesh for the density of states): 89 s on 16 vCPUs (Intel Xeon).", "Together these used 1.9 vCPU-hours."]}}